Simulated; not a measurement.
{"formula": "CsFeBr4", "space_group": "Pnma", "property": "magnetic ground state among collinear orders", "method": {"name": "r²SCAN+U+rVV10 (U = 2.5 eV on Fe)", "program": "dft", "known_error": "On oxides and halides with a U in our tests, it told rightly whether a magnet has a net moment or is an antiferromagnet in 158 of 184, missed measured ordered moments by 0.3 μB on average, and gave an order to 10 of 11 that really have none. Its competing phases and elements may have used one too. Put on one zero, their energies agreed within 0.13 meV per atom in nine of ten, but about one magnetic run in fifty ended in another state."}, "notes": ["The moments are spins alone, and a site's is that within a sphere whose radius is about 0.4 of its atom's shortest bond.", "A label such as Br1 counts that element's sites, in the structure's order.", "A real form can lie above another if it is made at high pressure or temperature. DFT can also misrank two forms, as r²SCAN puts rutile above anatase, and hcp Co above bcc.", "In our tests on five chlorides and bromides, the gap in r²SCAN with a U was up to 1.5 eV too narrow."], "caution": "Some of these results are doubtful; see the notes after them.", "structure": {"cell": {"a": 12.092, "b": 7.429, "c": 9.785}, "sites": [["Cs", "4c", 0.1803, 0.25, 0.1784], ["Fe", "4c", 0.0726, 0.25, 0.6918], ["Br", "4c", 0.2345, 0.25, 0.5592], ["Br", "4c", 0.4089, 0.25, 0.9361], ["Br", "8d", 0.0815, -0.002, 0.8369]], "relaxed_in": "r²SCAN+U+rVV10 (U = 2.5 eV on Fe)", "starting_structure": "a measured one from the Crystallography Open Database"}, "values": {"magnetic_order": "antiferromagnetic", "kind_of_order_is_decided_in_this_method": true, "net_moment_μB_per_formula_unit": 0.0, "site_moments_μB": {"Fe": [3.89, -3.89], "Br1": [0.13, -0.13], "Br2": [0.13, -0.13], "Br3": [0.13, -0.13]}, "list_of_orders": [{"order": "the ground state's order (spins opposed in all of the Fe–Fe pairs at 5.56 Å and none at 6.17 Å)", "energy_meV_per_magnetic_atom": -11.6}, {"order": "spins opposed in half of the Fe–Fe pairs at 5.56 Å and none at 6.17 Å", "energy_meV_per_magnetic_atom": -11.2}, {"order": "spins opposed in half of the Fe–Fe pairs at 5.56 Å and half at 6.17 Å", "energy_meV_per_magnetic_atom": -10.8}, {"order": "spins opposed in half of the Fe–Fe pairs at 5.56 Å and all at 6.17 Å", "energy_meV_per_magnetic_atom": -10.7}, {"order": "parallel spins", "energy_meV_per_magnetic_atom": 0}]}, "ground_state": {"method": "r²SCAN+U+rVV10", "program": "dft", "energy_above_hull_meV_per_atom": 11}, "notes_on_the_results": {"notes": ["By their coarse meshes of k-points, the list's energies can be several meV off.", "Another structure of this formula, one built by analogy with a form of CsFeI₄, in space group P2_1/c, lies 10 meV per atom below the crystal.", "Spins are opposed in all of the Fe–Fe pairs at 5.56 Å and in none at 6.15 Å. The spins form alternating (010) layers, 3.7 Å apart.", "This is the lowest state found from 13 collinear starts. The list's distances and energies, per Fe, are from rougher runs with fewer k-points, on the structure relaxed from parallel spins. With the two compared states relaxed and with the full k-points, this state lies 11.9 meV per Fe below parallel spins. The list leaves out further states, from −10.2 up."]}}